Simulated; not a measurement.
{"formula": "Li4FeSbO6", "space_group": "C2", "property": "band gap", "method": {"name": "HSE06, without phonons or spin–orbit coupling, but for the values that name the coupling", "program": "dft", "known_error": "In our tests on 44 magnetic insulators of 3d metals, HSE06 missed the measured gap, mostly an edge of absorption, by 0.7 eV on average, and was usually too wide."}, "notes": ["Whether the gap is direct is judged in the zone of the magnetic cell, which is twice as large as the crystal's primitive cell and folds its bands.", "Excitations within a partly filled d shell can absorb light far below this gap.", "That is with the moments along c, and is only an estimate, since a magnet's band edges may be other states in the two methods.", "The remaining notes are on the crystal's structure and ground state.", "r²SCAN+U can choose the wrong magnetic order, or give one to a crystal that really has none."], "structure": {"cell": {"a": 5.173, "b": 8.922, "c": 5.151, "beta": 109.9}, "sites": [["Li", "2a", 0, 0, 0], ["Li", "2a", 0, 0.3187, 0], ["Li", "2a", 0, 0.6673, 0], ["Li", "2b", 0, 0.1607, 0.5], ["Fe", "2b", 0, 0.829, 0.5], ["Sb", "2b", 0, 0.4942, 0.5], ["O", "4c", 0.2242, 0.6578, 0.7348], ["O", "4c", 0.2407, 0.4865, 0.2714], ["O", "4c", 0.2503, 0.8392, 0.2677]], "relaxed_in": "r²SCAN+U (U = 2.5 eV on Fe)", "starting_structure": "a calculated one from the Open Quantum Materials Database"}, "values": {"band_gap_eV": 3.82, "gap_type": "indirect, but nearly direct", "least_direct_gap_eV": 3.85, "band_gap_with_spin_orbit_eV": 3.82, "sizes_of_the_largest_moments_within_atomic_spheres_μB": {"Fe": 4.04, "O": 0.11}}, "ground_state": {"method": "r²SCAN+U", "program": "dft", "energy_above_hull_meV_per_atom": 0, "band_gap_eV": 2.77, "band_gap_with_spin_orbit_eV": 2.77, "magnetic_order": "antiferromagnetic"}, "notes_on_the_results": {"notes": ["Spin–orbit coupling doesn't change the gap in r²SCAN+U on this structure, and so is taken not to change HSE06's."]}, "run_times": {"this_property": ["HSE06 single point with band energies (24 atoms, 32 k-points, bands at 6 k-points, spin-polarised): 50 s on 16 vCPUs (AMD EPYC)."]}}